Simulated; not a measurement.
{"formula": "KIrP", "space_group": "P4/nmm", "property": "Mössbauer parameters", "of": {"nucleus": "193Ir"}, "method": {"name": "r²SCAN+rVV10", "program": "dft", "known_error": "These runs use's own PAW data, which differ from the ground state's."}, "notes": ["Spin–orbit coupling is left out, which can move the gradients at and beside Ir. In our tests it moved some heavy elements' by next to nothing, and Bi's in Bi₂Se₃ by over half."], "values": {"sites": {"Ir": {"isomer_shift_mm_per_s": -0.4, "quadrupole_splitting_mm_per_s": 1.35, "Vzz_1e21_V_per_m2": 8.77, "asymmetry": 0, "Vzz_axis": "along c"}}}, "structure": {"origin_choice": 2, "cell": {"a": 3.933, "c": 10.355}, "sites": [["K", "2c", 0.25, 0.25, 0.2948], ["Ir", "2a", 0.75, 0.25, 0], ["P", "2c", 0.25, 0.25, 0.876]], "relaxed_in": "r²SCAN+rVV10", "starting_structure": "a calculated one from the Alexandria database"}, "ground_state": {"method": "r²SCAN+rVV10", "program": "dft", "energy_above_hull_meV_per_atom": 6, "magnetic_order": "none"}, "notes_on_the_results": {"notes": ["The parameters are for atoms at rest. Velocities are for the γ ray of 73 keV. The splitting has the sign of eQVzz, for the ground level's tabulated quadrupole moment Q of +751 mb (Stone, IAEA, INDC(NDS)-0833, 2021).", "By Löwdin's projections in the DFT code, Ir's d orbitals hold 8.09 electrons, and dxy + dx²−y² − (dxz + dyz)/2 − dz² is −0.23, with z along the axis of Vzz. These counts move charge from anions to cations, so they compare only between sites with like neighbours, and to about 0.03 electron. A positive imbalance makes Vzz more positive, but uneven p orbitals, which aren't counted, often outweigh it.", "The isomer shift is against Ir metal, from the density at the nucleus by a straight line that is fitted to the measured shifts of 7 sites. So few sites make the known error itself unsure, and five of them are complex ions, which we calculated in salts of our own choice.", "The remaining notes are on the crystal's structure and ground state.", "The crystal lies 6 meV per atom above another structure of this formula, one from OQMD in space group Cmce."]}, "run_times": {"this_property": ["r²SCAN+rVV10 single point with electric field gradients (6 atoms, 2,420 k-points): 34 s on 4 vCPUs (Intel Xeon).", "r²SCAN+rVV10 single point with electric field gradients on a coarser k-mesh as a check (6 atoms, 1,152 k-points): 18 s on 4 vCPUs (Intel Xeon).", "r²SCAN+rVV10 single point (6 atoms, 588 k-points): 23 s on 4 vCPUs (Intel Xeon).", "Together these used 5.0 vCPU-minutes."]}}